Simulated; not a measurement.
{"formula": "CaYAg2", "space_group": "P4/mmm", "property": "electric field gradients and quadrupole couplings", "method": {"name": "r²SCAN", "program": "dft", "known_error": "In our tests on 74 crystals, 83 quadrupole couplings of various elements lay typically 10% from the measured ones, and within 25% four times in five, though small ones can be far off."}, "notes": ["The gradients are for atoms at rest. Vzz is the tensor's principal value of largest size. A coupling is the size of eQVzz/h, for the isotope's tabulated quadrupole moment Q (Stone, IAEA, INDC(NDS)-0833, 2021)."], "caution": "Some of these results are doubtful; see the notes after them.", "structure": {"cell": {"a": 3.645, "c": 7.387}, "sites": [["Ca", "1a", 0, 0, 0], ["Y", "1b", 0, 0, 0.5], ["Ag", "2h", 0.5, 0.5, 0.2705]], "relaxed_in": "r²SCAN", "starting_structure": "a calculated one from the Alexandria database"}, "values": {"sites": {"Ca": {"Vzz_1e21_V_per_m2": -1.03, "asymmetry": 0.0, "Vzz_axis": "along c", "isotope": "43Ca", "quadrupole_coupling_size_MHz": 1.01, "highest_NQR_line_MHz": 0.217}, "Y": {"Vzz_1e21_V_per_m2": 0.64, "asymmetry": 0.0}, "Ag": {"Vzz_1e21_V_per_m2": -1.04, "asymmetry": 0.0}}}, "ground_state": {"method": "r²SCAN", "program": "dft", "energy_above_hull_meV_per_atom": 13, "magnetic_order": "none"}, "notes_on_the_results": {"notes": ["At Y and Ag, a coarser mesh of k-points may change the gradient by up to a quarter, or by 0.04 × 10²¹ V/m² where it is small.", "The remaining notes are on the crystal's structure and ground state.", "Learned potentials relaxed some other structures of this formula and put them higher, and DFT didn't calculate them, so one may still be lower."]}, "run_times": {"this_property": ["r²SCAN single point with electric field gradients (4 atoms, 10,240 k-points): 16 s on 16 vCPUs (AMD EPYC).", "r²SCAN single point with electric field gradients (4 atoms, 3,872 k-points): 15 s on 4 vCPUs (AMD EPYC).", "Together these used 5.3 vCPU-minutes."]}}